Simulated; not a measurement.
{"formula": "Ba2YCu5S6", "space_group": "C2/m", "property": "Seebeck coefficient against doping and temperature", "of": {"carriers": "electrons"}, "method": {"name": "Boltzmann equation at a constant relaxation time, on r²SCAN's bands with spin–orbit coupling", "program": "The DFT code and BoltzTraP2 26.3.1", "known_error": "In our only tests with gaps over 1 eV in r²SCAN, on three oxides and TiCoSb, whose gaps reach 2.2 eV, it fell short of all 14 measured coefficients, typically by a third. Our checks add no k-points between the lines that a note describes, so a value can occasionally be off by several times what they show, above all where many bands cross near an edge, as in a supercell."}, "notes": ["Each mass is that of one parabolic band with as many electrons and the same conductivity or Seebeck coefficient. Those are of the electrons alone, and count the undoped crystal's own among them.", "While one sign of carrier conducts, the coefficient depends on how the relaxation time changes with energy, and not on its length. The second set of values has scattering in proportion to the density of states, which in doped crystals missed measurements by more, nearly always falling short, and sometimes had the wrong sign.", "Doping only moves the Fermi level in the static crystal's bands, which is crude at 10²¹ per cm³. Phonon drag and polarons are left out, and whether the crystal can be so doped or so heated isn't calculated.", "The remaining notes are on the crystal's structure and ground state.", "r²SCAN puts Cu's and Ag's filled d levels too high, so such a compound's gap is typically 0.6 to 1.1 eV too narrow, and can close."], "caution": "Some of these results are doubtful; see the notes after them.", "structure": {"cell": {"a": 13.781, "b": 4.022, "c": 10.189, "beta": 91.82}, "sites": [["Ba", "4i", 0.2597, 0, 0.7712], ["Y", "2a", 0, 0, 0], ["Cu", "2d", 0, 0.5, 0.5], ["Cu", "4i", 0.114, 0, 0.4717], ["Cu", "4i", 0.4697, 0, 0.2486], ["S", "4i", 0.0633, 0, 0.2559], ["S", "4i", 0.3498, 0, 0.427], ["S", "4i", 0.3708, 0, 0.0586]], "relaxed_in": "r²SCAN", "starting_structure": "a guess, made by putting other elements into another crystal's structure, and relaxing or resizing it with learned potentials"}, "values": {"net_doping_per_cm3": [1e+18, 1e+19, 1e+20, 1e+21], "seebeck_coefficient_microvolt_per_K": {"300 K": [-519, -321, -127, -36], "600 K": [-583, -385, -190, -64], "900 K": [-602, -431, -236, -87]}, "seebeck_coefficient_with_scattering_by_density_of_states_microvolt_per_K": {"300 K": [-513, -316, -124, -7], "600 K": [-571, -372, -174, -17], "900 K": [-586, -401, -202, -32]}, "seebeck_coefficient_by_axis_microvolt_per_K": {"best conducting": {"300 K": [-520, -322, -128, -31], "600 K": [-583, -384, -188, -58], "900 K": [-598, -427, -232, -81]}, "second": {"300 K": [-519, -321, -127, -30], "600 K": [-582, -384, -188, -55], "900 K": [-613, -427, -232, -79]}, "third": {"300 K": [-498, -301, -117, -89], "600 K": [-644, -449, -281, -132], "900 K": [-555, -574, -387, -151]}}, "conductivity_over_relaxation_time_1e18_per_ohm_m_s": {"300 K": [0.038, 0.38, 3.7, 35], "600 K": [0.037, 0.37, 3.7, 34], "900 K": [0.038, 0.36, 3.6, 33]}, "conductivity_over_relaxation_time_by_axis_1e18_per_ohm_m_s": {"best conducting": {"300 K": [0.078, 0.78, 7.7, 66], "600 K": [0.076, 0.76, 7.5, 65], "900 K": [0.078, 0.74, 7.3, 63]}, "second": {"300 K": [0.035, 0.34, 3.4, 29], "600 K": [0.033, 0.33, 3.3, 28], "900 K": [0.034, 0.32, 3.2, 27]}, "third": {"300 K": [0.0016, 0.015, 0.13, 8.8], "600 K": [0.0016, 0.016, 0.16, 9.2], "900 K": [0.0031, 0.026, 0.29, 9.3]}}, "undoped_seebeck_coefficient_microvolt_per_K": {"600 K": -321, "900 K": -305}, "undoped_seebeck_coefficient_with_scattering_by_density_of_states_microvolt_per_K": {"600 K": -542, "900 K": -500}, "undoped_seebeck_coefficient_by_axis_microvolt_per_K": {"best conducting": {"600 K": -331, "900 K": -305}, "second": {"600 K": -712, "900 K": -553}, "third": {"600 K": 863, "900 K": 456}}, "undoped_conductivity_over_relaxation_time_1e18_per_ohm_m_s": {"600 K": 0.00017, "900 K": 0.01}, "undoped_conductivity_over_relaxation_time_by_axis_1e18_per_ohm_m_s": {"best conducting": {"600 K": 0.00036, "900 K": 0.021}, "second": {"600 K": 0.00012, "900 K": 0.0076}, "third": {"600 K": 4.4e-05, "900 K": 0.0025}}, "undoped_carriers_of_each_sign_per_cm3": {"600 K": 3100000000000000.0, "900 K": 2e+17}, "fermi_level_above_the_conduction_band_bottom_eV": {"300 K": [-0.1, -0.04, 0.05, 0.35], "600 K": [-0.24, -0.12, 0.02, 0.34], "900 K": [-0.39, -0.22, -0.02, 0.32]}, "conductivity_mass_in_electron_masses": {"300 K": [0.74, 0.74, 0.75, 0.81], "600 K": [0.76, 0.76, 0.77, 0.82], "900 K": [0.78, 0.78, 0.79, 0.85]}, "seebeck_mass_in_electron_masses": {"300 K": [1.2, 1.2, 1.0, 1.2], "600 K": [1.0, 1.0, 0.94, 1.1], "900 K": [0.95, 0.95, 0.94, 1.0]}, "highest_power_factor_over_relaxation_time_1e10_W_per_m_K2_s": {"300 K": 6.4, "600 K": 14, "900 K": 26}, "doping_at_that_power_factor_per_cm3": {"300 K": 6e+19, "600 K": 9e+20, "900 K": 7e+20}, "seebeck_coefficient_at_that_power_factor_microvolt_per_K": {"300 K": -168, "600 K": -66, "900 K": -104}, "with_a_coefficient_of_at_least_100_microvolt_per_K": {"highest_power_factor_over_relaxation_time_1e10_W_per_m_K2_s": {"600 K": 13}, "doping_at_that_power_factor_per_cm3": {"600 K": 1e+20}, "seebeck_coefficient_at_that_power_factor_microvolt_per_K": {"600 K": -159}}, "gap_of_these_bands_eV": 1.09}, "ground_state": {"method": "r²SCAN", "program": "dft", "energy_above_hull_meV_per_atom": 5, "magnetic_order": "none"}, "notes_on_the_results": {"notes": ["The undoped crystal's own electrons and holes change the coefficient by 10 μV/K or more up to 10¹⁸ per cm³ at 900 K, and the second set's often at heavier doping and lower temperature too. Those values hang on the gap, and on giving electrons and holes the same relaxation time. r²SCAN usually makes a gap too narrow. HSE06 gives these bands a gap of 1.83 eV.", "The bands have a gap of 1.09 eV, against a gap of 1.10 eV without spin–orbit coupling.", "Within 0.3 eV of their bottom, the conduction bands have minima at the zone-boundary point k = (1, 0, −0.5) (one valley) and at a point near k = (0.99, 0.43, 0) (2 valleys, 0.24 eV higher). Here k is in the reciprocal axes of the conventional cell. Valleys with a barrier of under 15 meV between them count as one. Where two bands cross, the interpolation can make the crossing look like a valley.", "The sums count the calculated bands' states within 1.2 eV of the band edges, with BoltzTraP2's limit on the Fermi function's argument (fd._FD_XMAX) set to 60. For the second set, our script finds the mean squared velocity at each energy in bins of 0.005 meV, on up to eight randomly shifted k-meshes.", "BoltzTraP2 interpolated the bands from 729 k-points that symmetry leaves distinct, and misses further points near the edges by about 1 meV. The crystal's lattice planes lie up to 10.2 Å apart, so each k-point near a band edge was put on a line of 12 across the zone, at right angles to those planes. As a check, the sums were repeated with lines of half as many, and with a Fourier series that is smoother from one line to the next, each time with other random shifts. That changes the given tables of Seebeck coefficients and conductivities by 1% or less, with a coefficient's size taken as at least 86 μV/K and at most 500.", "The undoped values hang on the gap, and the coefficient above all on the assumption that electrons and holes have the same relaxation time. At 600 K they hold only for a perfect crystal, since a real one's defects can outnumber so few carriers. At 300 K so few carriers cross the gap that they aren't given.", "The values without an axis are for grains of all orientations side by side. In so low a symmetry the axes are the conductivity's principal ones, which are found anew at each doping and temperature. It can conduct under 5% as well along the third as it does at best, so the coefficient there is of little use, and a few carriers of the other sign can set it.", "The highest power factor is sought among the dopings of 10¹⁷ to 10²¹ per cm³ that give the coefficient the carriers' own sign, and leave the Fermi level within 0.5 eV of the gap. At 600 K its coefficient is under 100 μV/K in size, so the carriers' own conduction of heat would leave a poor thermoelectric."]}, "run_times": {"this_property": ["r²SCAN+SOC single point with band energies, 3 runs (14 atoms, 40 k-points): from 34 s (bands at 156 k-points) to 44 s (bands at 43 k-points) on 16 vCPUs, summing to 1.9 min.", "r²SCAN+SOC single point with band energies, 2 runs (14 atoms, 40 k-points): 2.2 min (bands at 197 k-points) and 3.1 min (bands at 198 k-points) on 16 vCPUs (Intel Xeon).", "BoltzTraP2, band interpolation and Boltzmann transport, 3 runs (14 atoms, 11 bands): from 10 s to 12 s (both of those: 729 irreducible k-points) on 4 vCPUs (AMD EPYC), summing to 33 s.", "BoltzTraP2, band interpolation and search for valleys (14 atoms, 11 bands, 340 irreducible k-points): 3 s on 4 vCPUs (AMD EPYC).", "Together these used 2.0 vCPU-hours."]}}